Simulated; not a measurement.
{"formula": "SnAsTe3", "space_group": "R3m", "property": "plasma frequency and Fermi velocity", "method": {"name": "r²SCAN+rVV10", "program": "The DFT code and BoltzTraP2 26.3.1", "known_error": "In our tests on 28 metals, its plasma frequencies missed the measured ones by 13% in the median and were mostly too high, most of all in the magnets Fe and FeSn, at 1.7 and 2.6 times the measured."}, "notes": ["BoltzTraP2 interpolated the bands from 438 irreducible k-points. The sums over the Fermi surface are at 300 K, without spin–orbit coupling. The plasma frequency is Drude's, unscreened. All electrons are taken to have one mean free path λ, which isn't calculated. Correlations that make electrons heavier are left out."], "values": {"plasma_frequency_eV": 3.34, "rms_fermi_velocity_1e5_m_per_s": 5.39, "resistivity_times_mean_free_path_1e-16_ohm_m2": 25.0, "lowest_plasma_frequency_eV": 3.16, "highest_plasma_frequency_eV": 3.43, "resistivity_times_mean_free_path_along_best_axis_1e-16_ohm_m2": 24.3, "resistivity_times_mean_free_path_along_worst_axis_1e-16_ohm_m2": 26.8}, "structure": {"cell": {"a": 4.131, "c": 30.296}, "sites": [["Sn", "3a", 0, 0, 0], ["As", "3a", 0, 0, 0.2061], ["Te", "3a", 0, 0, 0.3897], ["Te", "3a", 0, 0, 0.5995], ["Te", "3a", 0, 0, 0.8213]], "relaxed_in": "r²SCAN+rVV10", "starting_structure": "a calculated one, made by putting other elements into a structure from the Materials Project or the Crystallography Open Database and relaxing it with the learned potential PET-OMat"}, "ground_state": {"method": "r²SCAN+rVV10", "program": "dft", "energy_above_hull_meV_per_atom": 26, "magnetic_order": "none"}, "notes_on_the_results": {"notes": ["The plasma frequency is 3.43 eV in the ab plane and 3.16 along c, with a root mean square of 3.34. On their own k-mesh, these sums have 0.44 states per eV and atom at the Fermi level.", "The resistivity times λ is 24.3 × 10⁻¹⁶ Ω m² in the ab plane and 26.8 along c, with a harmonic mean of 25.0."]}, "run_times": {"this_property": ["r²SCAN+rVV10 single point with band energies (5 atoms, 392 k-points, bands at 66 k-points): 17 s on 4 vCPUs (AMD EPYC).", "r²SCAN+rVV10 single point with band energies, 4 runs (5 atoms, 392 k-points): from 13 s to 15 s (both of those: bands at 320 k-points) on 16 vCPUs (AMD EPYC), summing to 58 s.", "BoltzTraP2, band interpolation and Boltzmann transport, 3 runs (5 atoms, 2 bands): from 4 s (66 irreducible k-points) to 5 s (438 irreducible k-points) on 4 vCPUs (AMD EPYC), summing to 13 s.", "Together these used 17 vCPU-minutes."]}}